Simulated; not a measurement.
{"material": "amorphous Al₅₄Zr₂₀Sr₁₆Y₁₀ oxynitride with 44% N", "family": "amorphous high-κ oxides", "design": {"base": "Al", "second": "Y", "second_percent": 10, "third": "Sr", "third_percent": 16, "fourth": "Zr", "fourth_percent": 20, "nitrogen": 44}, "nominal_atomic_percent": {"Al": 24.04, "N": 24.41, "O": 31.07, "Sr": 7.12, "Y": 4.45, "Zr": 8.91}, "method": "One cell of this glass, which learned potentials quenched from the melt and DFT then relaxed. One cell's values scatter about the glass's. Springs kept the hot anions from pairing. So fast a quench leaves more disorder than a real glass has, and the composition may really crystallise or unmix. VASP then calculated the cells in r²SCAN+rVV10 at one k-point, without spin. A cell counts as relaxed if no force is over 0.15 eV/Å. A learned potential proposes how the ions follow a strain or a field, and directions in which it slides are pinned. That can leave one cell's modulus a fifth too high. The moduli are Voigt's averages, an upper bound. Neighbours are counted within 1.32 times the cation's usual distance to its three nearest anions, and their means are over the cations. The mean bond length averages each kind of bond's median. The formation energy is from the elements' crystals and molecules, whose runs had their own cutoff and k-meshes, with no correction. The electrons' responses are plain r²SCAN's. The spectrum is of independent electrons on a finer mesh, with the empty bands raised by HSE06's shift. Tauc's line is fitted where α is 30,000 to 200,000 per cm, and no gap is given where it ends well below the cells' lowest transitions. The index is at 633 nm, from ε∞ in a finite field, with that spectrum's dispersion.", "check_against_measurements": {"summary": "Against measurements on dense films and bulk glasses of oxides and oxynitrides, this method's mean error, and its root-mean-square error in a change, were: density 1% low and 5% (45 cases); Young's modulus 18% low and 21% (29 cases); index 1% high and 3% (34 cases); dielectric constant κ 3% low and 37% (76 cases); Tauc gap 13% low and 23% (31 cases, and 1 with no value). Over amorphous materials of all sorts, they were 1% high and 2% for 50 bond lengths, and 1% high and 13% for 53 coordination numbers. No formation energy or thermal conductivity was compared.", "properties": {"density": {"bar": "met", "least_change_taken_as_resolved": "12%"}, "Young's modulus": {"bar": "missed, with an error in a change of 21% (23% among films), against a bar of 11% and 64% for predicting no change", "least_change_taken_as_resolved": "26%"}, "refractive index": {"bar": "missed, with an error in a change of 4.1% among films, against a bar of 3.5% and 19% for predicting no change", "least_change_taken_as_resolved": "7%"}, "dielectric constant κ": {"bar": "missed, with an error in a change of 37% (45% among films), against a bar of 15% and 90% for predicting no change", "least_change_taken_as_resolved": "57%"}, "Tauc gap": {"bar": "missed, with an error in a change of 23%, against a bar of 9% and 39% for predicting no change", "least_change_taken_as_resolved": "26%"}, "mean bond length": {"bar": "missed, with an error in a change of 2.7% among films, against a bar of 2% and 22% for predicting no change", "least_change_taken_as_resolved": "4%"}, "mean coordination number": {"bar": "missed, with an error in a change of 13% (15% among films), against a bar of 10% and 69% for predicting no change", "least_change_taken_as_resolved": "17%"}}}, "atoms_in_the_cell": {"Al": 24, "N": 24, "O": 31, "Sr": 7, "Y": 4, "Zr": 9}, "density_g_per_cm3": 3.948, "youngs_modulus_gpa": 109.581, "mean_coordination": 4.909, "mean_bond_length_angstrom": 2.132, "formation_energy_ev_per_atom": -2.468, "static_dielectric_constant": 16.004, "refractive_index": 2.059, "tauc_gap_ev": 3.347, "bulk_modulus_gpa": 101.389, "shear_modulus_gpa": 41.512, "electronic_dielectric_constant": 4.031, "hse06_gap_between_levels_at_gamma_ev": 3.289, "failures": [], "structure_from_the_learned_potential": {"cubic_cell_side_angstrom": 11.147, "positions_angstrom": {"Al": [[0.078, 8.038, 8.227], [2.781, 6.474, 7.142], [5.496, 8.556, 5.882], [10.972, 8.981, 0.021], [10.138, 10.94, 7.556], [9.304, 7.415, 1.116], [9.722, 0.594, 1.009], [6.852, 1.992, 0.838], [1.537, 10.815, 7.341], [1.772, 3.474, 6.575], [10.626, 4.128, 4.181], [0.421, 2.146, 9.138], [7.477, 5.031, 10.633], [8.914, 9.442, 3.497], [2.074, 4.573, 9.459], [6.836, 3.58, 7.984], [0.678, 5.971, 5.704], [8.11, 3.691, 2.407], [8.413, 1.211, 9.494], [0.926, 6.76, 2.779], [5.535, 7.382, 0.105], [4.53, 5.066, 9.387], [1.182, 0.596, 0.652], [6.847, 6.908, 3.048]], "N": [[1.809, 10.746, 5.46], [9.15, 3.172, 3.832], [1.047, 3.655, 8.261], [6.655, 2.269, 2.733], [8.033, 0.693, 0.09], [0.102, 9.554, 7.231], [5.703, 10.455, 2.032], [8.197, 8.08, 2.465], [5.923, 7.319, 4.576], [2.783, 7.081, 2.796], [6.811, 8.806, 7.289], [3.163, 2.32, 6.318], [3.809, 7.727, 6.302], [7.561, 3.683, 0.637], [0.026, 7.59, 1.35], [11.08, 1.629, 1.65], [3.082, 6.102, 8.898], [2.653, 10.849, 1.3], [4.241, 1.256, 3.916], [2.344, 5.163, 5.805], [5.394, 10.436, 5.637], [0.824, 8.314, 9.813], [2.907, 2.926, 2.203], [4.757, 4.433, 4.179]], "O": [[5.195, 3.883, 8.341], [5.183, 1.836, 0.247], [1.522, 1.796, 10.471], [6.819, 1.585, 5.487], [7.353, 5.166, 3.205], [9.174, 8.859, 11.112], [7.843, 4.663, 8.949], [5.801, 5.84, 10.399], [0.489, 7.169, 4.444], [5.639, 6.95, 1.754], [10.476, 9.604, 4.243], [1.02, 7.078, 7.053], [0.384, 4.989, 2.891], [9.609, 7.275, 8.16], [6.508, 8.704, 10.63], [10.965, 10.728, 0.093], [9.827, 2.273, 9.35], [8.627, 6.266, 11.1], [7.26, 1.865, 8.313], [8.937, 10.736, 2.273], [8.755, 10.73, 8.644], [3.497, 4.039, 10.418], [0.968, 5.032, 10.77], [9.291, 0.478, 6.228], [3.93, 8.072, 11.103], [0.689, 3.041, 5.093], [7.754, 10.16, 4.615], [7.326, 4.165, 6.375], [10.29, 5.152, 5.669], [0.378, 0.86, 7.935], [3.138, 10.905, 8.01]], "Sr": [[4.938, 4.402, 1.525], [9.383, 2.83, 6.522], [3.952, 1.877, 9.206], [4.171, 8.865, 8.705], [10.148, 5.155, 9.334], [10.806, 0.934, 4.051], [8.084, 6.488, 6.148]], "Y": [[1.958, 7.011, 11.053], [3.81, 9.022, 1.987], [8.13, 8.572, 9.098], [1.027, 3.501, 1.285]], "Zr": [[3.97, 1.188, 1.805], [6.205, 0.382, 3.807], [7.296, 10.82, 6.521], [6.574, 3.43, 4.565], [7.371, 9.902, 1.026], [0.804, 9.008, 5.349], [3.661, 0.444, 5.748], [3.981, 6.414, 4.491], [3.197, 3.136, 4.267]]}}, "structure_relaxed_by_dft": {"cubic_cell_side_angstrom": 11.121, "positions_angstrom": {"Al": [[0.074, 8.028, 8.195], [2.781, 6.471, 7.133], [5.479, 8.539, 5.883], [10.943, 8.967, 0.014], [10.134, 10.934, 7.54], [9.287, 7.393, 1.12], [9.699, 0.597, 0.997], [6.845, 1.998, 0.833], [1.556, 10.796, 7.312], [1.793, 3.489, 6.567], [10.623, 4.108, 4.156], [0.419, 2.152, 9.094], [7.468, 5.022, 10.615], [8.912, 9.416, 3.492], [2.061, 4.585, 9.446], [6.795, 3.556, 7.971], [0.678, 5.958, 5.698], [8.094, 3.665, 2.437], [8.388, 1.197, 9.461], [0.901, 6.748, 2.777], [5.518, 7.369, 0.119], [4.51, 5.062, 9.394], [1.171, 0.6, 0.64], [6.828, 6.88, 3.053]], "N": [[1.853, 10.701, 5.433], [9.142, 3.147, 3.848], [1.055, 3.662, 8.237], [6.653, 2.251, 2.727], [8.008, 0.691, 0.09], [0.119, 9.548, 7.213], [5.695, 10.411, 2.025], [8.187, 8.04, 2.482], [5.901, 7.301, 4.574], [2.761, 7.071, 2.81], [6.792, 8.797, 7.277], [3.18, 2.328, 6.319], [3.801, 7.726, 6.304], [7.55, 3.688, 0.665], [0.033, 7.588, 1.347], [11.051, 1.637, 1.638], [3.074, 6.098, 8.887], [2.638, 10.827, 1.305], [4.233, 1.252, 3.902], [2.352, 5.168, 5.797], [5.408, 10.407, 5.603], [0.812, 8.285, 9.784], [2.886, 2.897, 2.182], [4.694, 4.419, 4.149]], "O": [[5.161, 3.859, 8.364], [5.182, 1.823, 0.235], [1.513, 1.802, 10.434], [6.785, 1.575, 5.489], [7.304, 5.127, 3.234], [9.147, 8.841, 11.099], [7.813, 4.63, 8.932], [5.791, 5.83, 10.39], [0.451, 7.139, 4.436], [5.622, 6.936, 1.766], [10.477, 9.576, 4.231], [1.026, 7.071, 7.035], [0.379, 4.981, 2.862], [9.587, 7.261, 8.095], [6.481, 8.688, 10.603], [10.934, 10.712, 0.072], [9.798, 2.26, 9.298], [8.618, 6.266, 11.048], [7.226, 1.836, 8.275], [8.934, 10.7, 2.259], [8.742, 10.695, 8.616], [3.463, 4.063, 10.444], [0.929, 5.038, 10.728], [9.282, 0.482, 6.207], [3.91, 8.052, 11.11], [0.771, 3.048, 5.023], [7.759, 10.148, 4.598], [7.254, 4.155, 6.358], [10.287, 5.102, 5.668], [0.407, 0.879, 7.886], [3.155, 10.879, 7.985]], "Sr": [[4.917, 4.396, 1.523], [9.315, 2.826, 6.463], [3.906, 1.872, 9.201], [4.158, 8.847, 8.721], [10.117, 5.151, 9.261], [10.817, 0.917, 4.026], [8.06, 6.462, 6.107]], "Y": [[1.94, 6.999, 11.047], [3.799, 9.002, 2.015], [8.115, 8.534, 9.07], [1.016, 3.495, 1.248]], "Zr": [[3.962, 1.18, 1.794], [6.225, 0.347, 3.794], [7.299, 10.811, 6.521], [6.489, 3.412, 4.556], [7.367, 9.878, 1.003], [0.828, 8.968, 5.348], [3.69, 0.449, 5.753], [3.965, 6.4, 4.489], [3.135, 3.105, 4.252]]}}, "run_times": ["melt and quench on the learned potential PET-MAD-S 1.6 (with VASP's single points, to correct its pressure), 6 runs (99 to 101 atoms): 8,037 to 12,166 s each on 4 vCPUs (AMD EPYC).", "r²SCAN+rVV10 relaxation in VASP, 6 runs (99 to 101 atoms): 272 to 902 s each on 16 vCPUs (AMD EPYC).", "r²SCAN response to a field in VASP, 4 runs (99 to 101 atoms): 920 to 1,903 s each on 16 vCPUs (AMD EPYC, Intel Xeon).", "r²SCAN+rVV10 force constants in VASP, 4 runs (99 to 101 atoms): 512 to 1,070 s each on 16 vCPUs (AMD EPYC, Intel Xeon).", "r²SCAN+rVV10 elastic constants in VASP, 6 runs (99 to 101 atoms): 648 to 1,499 s each on 16 vCPUs (AMD EPYC, Intel Xeon).", "HSE06 levels in VASP, 4 runs (99 to 101 atoms): 155 to 515 s each on 16 vCPUs (AMD EPYC, Intel Xeon).", "r²SCAN optical spectrum in VASP, 4 runs (99 to 101 atoms): 448 to 780 s each on 16 vCPUs (AMD EPYC, Intel Xeon)."]}